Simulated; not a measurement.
{"formula": "K3AlF6", "space_group": "I4/m", "property": "elastic stiffness", "method": {"name": "r²SCAN, from the stresses under small strains with the atoms relaxed, at 0 K", "program": "dft", "known_error": "In our tests of r²SCAN on semiconductors and insulators without moments, the bulk modulus was typically 6% from the measured one (167 crystals), and the shear modulus 4%, mostly too high (57)."}, "notes": ["The remaining notes are on the crystal's structure and ground state.", "The gap of a halide in r²SCAN is typically 25 to 35% too narrow, by our tests."], "caution": "Some of these results are doubtful; see the notes after them.", "values": {"bulk_modulus_GPa": null, "shear_modulus_GPa": null, "young_modulus_GPa": null, "poisson_ratio": null, "elastically_stable": null, "elastic_constants_GPa": null, "density_g_per_cm3": 2.84}, "structure": {"cell": {"a": 13.263, "c": 8.573}, "sites": [["K", "2a", 0, 0, 0], ["K", "4d", 0, 0.5, 0.25], ["K", "8h", 0.2373, 0.4108, 0], ["K", "16i", 0.1044, 0.2172, 0.228], ["Al", "2b", 0, 0, 0.5], ["Al", "8h", 0.0925, 0.696, 0], ["F", "4e", 0, 0, 0.2908], ["F", "8h", 0.0364, 0.3529, 0], ["F", "8h", 0.0405, 0.8208, 0], ["F", "8h", 0.1416, 0.571, 0], ["F", "8h", 0.2195, 0.7495, 0], ["F", "8h", 0.3763, 0.5619, 0], ["F", "16i", 0.0938, 0.6976, 0.2125]], "relaxed_in": "r²SCAN", "starting_structure": "a calculated one from the Materials Project"}, "ground_state": {"method": "r²SCAN", "program": "dft", "energy_above_hull_meV_per_atom": 0, "magnetic_order": "none"}, "notes_on_the_results": {"notes": ["A strain of about 1% moves atoms by up to 0.46 Å, too far for the stresses to be taken as linear in it, so there are no reliable elastic constants. The crystal is very soft along that motion, or unstable. Atoms of the site F4, counting that element's sites in the structure's order, move furthest, one of them roughly along c, under the strain ε₃ = −1%, ε₅ = −1.5%, ε₆ = +1.5% (x along a and y in the plane of a and b).", "A linear fit to the stresses all the same gives, in GPa, C₁₁ = 77.5, C₁₂ = 26.0, C₁₃ = 24.8, C₃₃ = 84.1, C₄₄ = 16.3, C₆₆ = 7.6, C₁₆ = −4.7 (atoms relaxed under strains of about 1%, x along a and y in the plane of a and b). Hill's mean of those gives a bulk modulus of 43.4 GPa and a shear modulus of 16.6 GPa. These numbers may be far off, and don't count as results."]}, "run_times": {"this_property": ["r²SCAN relaxation in a fixed cell for the elastic constants, 2 runs (50 atoms, 32 k-points): 4 s (4 steps) and 6 s (7 steps) on one H100 GPU.", "r²SCAN relaxation in a fixed cell for the elastic constants, 2 runs (50 atoms, 32 k-points): 41 s (4 steps) and 1.9 min (8 steps) on 16 vCPUs (AMD EPYC).", "Together these used 41 vCPU-minutes and 10 s of an H100."]}}